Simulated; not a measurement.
{"formula": "NiPt3", "space_group": "Pmm2", "property": "Bader charges", "method": {"name": "r²SCAN, with Bader's analysis of the density", "program": "our DFT code", "known_error": "In our tests on over 100 crystals, our DFT code's and VASP's mean charges of an element differed by 0.01 e in the median, and by about 0.3 e at most, in perchlorates, where our DFT code's match a calculation with all the electrons."}, "notes": ["Sites are numbered by element in the order of the structure's list, and are given only where an element's atoms differ by 0.05 e or more.", "A Bader charge is not an oxidation state: in a salt it's usually smaller, and in an alloy it also counts how the atoms share the space.", "Our own script averages the atoms' charges, and gives any maximum of the density on a bond between two like atoms of a non-metal or metalloid to those atoms.", "Electrons between the atoms, as in an electride, count as an atom's unless the density has a maximum there.", "The values leave out spin–orbit coupling.", "The remaining notes are on the crystal's structure and ground state.", "r²SCAN can give a metal moments that are too large, or that the real one lacks, and can choose the wrong order."], "structure": {"cell": {"a": 2.722, "b": 4.574, "c": 4.665}, "sites": [["Ni", "1a", 0, 0, 0], ["Pt", "1b", 0, 0.5, 0.3409], ["Pt", "1c", 0.5, 0, 0.4915], ["Pt", "1d", 0.5, 0.5, 0.8431]], "relaxed_in": "r²SCAN", "starting_structure": "a calculated one from the Alexandria database"}, "values": {"mean_charges_e": {"Ni": 0.52, "Pt": -0.17}, "charges_of_unlike_sites_e": {"Pt1": -0.09, "Pt2": -0.23, "Pt3": -0.2}, "mean_basin_volumes_Å3": {"Ni": 10.5, "Pt": 15.9}}, "ground_state": {"method": "r²SCAN", "program": "our DFT code", "energy_above_hull_meV_per_atom": 93, "magnetic_order": "ferromagnetic"}, "notes_on_the_results": {"notes": ["The remaining notes are on the crystal's structure and ground state.", "Another structure of this formula, one built by analogy with a form of CoPt₃, in space group R-3m, lies 90 meV per atom below the crystal."]}, "run_times": {"this_property": ["Our DFT code, r²SCAN single point with Bader charges (4 atoms, 3,744 k-points, spin-polarised): 86 s on 16 vCPUs (Intel Xeon)."]}}